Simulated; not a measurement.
{"formula": "LiSr2US5", "space_group": "Cmc2_1", "property": "orbital make-up of the electronic states", "method": {"name": "r²SCAN, with Löwdin's projections of the states", "program": "our DFT code", "known_error": "In our tests on 61 crystals, our DFT code and VASP agreed within 0.05 eV on a centre and 1 point on a share nine times in ten, but another choice of orbitals often changes a share by 10 to 60% of itself, and typically moves a centre by 0.1 eV, or by 0.3 for an early metal's d and 0.7 for a metal's p."}, "notes": ["Our DFT code projects the states on free atoms' orbitals, made orthogonal by Löwdin's method, and our own script averages over energy, so counts and shares are approximate.", "A shell's centre is the mean energy of the middle 80% of its filled states, over all its element's atoms, and its marks are the means around their 10% and 90% points. Its count includes its share of the bonds, so a formally empty shell has one too.", "Energies are from the valence-band top, and states are counted down to −12 eV, or −17 for U 6d and S 3p. A shell may have gaps between its marks, so its centre is a mean and needn't be a level. Weight in a distant band can pull a mark far out, and the centre too.", "In reality the 5f states of U are much changed by spin–orbit coupling and by correlation, which are left out, so their figures are only a rough guide.", "The shares of the highest filled and the lowest empty state are means over any states that are degenerate with them. Those within 0.3 eV can differ, since a flatter band nearby can outweigh that state.", "The rest of the states lies in shells that aren't named, such as most elements' outer s, or in no orbital, as between the atoms. Most metals' empty p shells aren't projected on, so their neighbours' counts and shares take in part of that weight.", "The empty d shell of Sr is projected on for the shares, and not for the counts.", "The d shells of Sr and U are wide enough to take in part of the neighbours' states, so their weight in the filled states can be too high.", "The remaining notes are on the crystal's structure and ground state.", "A partly filled 5f shell has several states in r²SCAN, and a calculation can end in one that is up to 0.1 eV per atom above the lowest, with another gap and another ranking of the magnetic orders.", "The ground state's moments on uranium are the spins alone, without the orbital moments that spin–orbit coupling brings. The real moments on uranium, and their order, may be quite different, or they may vanish.", "r²SCAN puts the filled 5f levels of uranium too high and the empty ones too low, so the real gap may be much wider than r²SCAN's.", "With spin–orbit coupling a gap in r²SCAN is usually too narrow, so it needn't be nearer the real one than the gap without.", "r²SCAN can choose the wrong magnetic order, or give one to a crystal that really has none."], "caution": "The crystal's structure or ground state is in some doubt; see the notes after the results.", "structure": {"cell": {"a": 4.093, "b": 17.034, "c": 12.639}, "sites": [["Li", "4a", 0, 0.0569, 0], ["Sr", "4a", 0, 0.3807, 0.1348], ["Sr", "4a", 0, 0.4084, 0.7724], ["U", "4a", 0, 0.2857, 0.4239], ["S", "4a", 0, 0, 0.6684], ["S", "4a", 0, 0.1355, 0.4453], ["S", "4a", 0, 0.2029, 0.0584], ["S", "4a", 0, 0.2248, 0.7842], ["S", "4a", 0, 0.431, 0.396]], "relaxed_in": "r²SCAN", "starting_structure": "a calculated one from the Alexandria database"}, "values": {"filled_shells": {"U 6d": {"electrons_per_atom": 2.7, "centre_eV": null, "lower_mark_eV": null, "upper_mark_eV": -1.6}, "U 5f": {"electrons_per_atom": 2.8, "centre_eV": -0.84, "lower_mark_eV": -2.2, "upper_mark_eV": 0.0}, "S 3p": {"electrons_per_atom": 4.9, "centre_eV": -1.69, "lower_mark_eV": -3.1, "upper_mark_eV": -0.4}}, "shares_within_0.3_eV_of_the_valence_band_top_percent": {"S 3p": 56, "U 5f": 38, "Sr 4d": 3, "U 6d": 1, "the rest": 2}, "shares_within_0.3_eV_of_the_conduction_band_bottom_percent": {"U 5f": 85, "S 3p": 8, "U 6d": 3, "Sr 4d": 2, "the rest": 2}, "shares_of_the_highest_filled_state_percent": {"U 5f": 80, "S 3p": 19, "Sr 4d": 1, "the rest": 1}, "shares_of_the_lowest_empty_state_percent": {"U 5f": 81, "U 6d": 8, "S 3p": 6, "Sr 4d": 2, "the rest": 3}}, "ground_state": {"method": "r²SCAN", "program": "our DFT code", "energy_above_hull_meV_per_atom": 30, "magnetic_order": "antiferromagnetic"}, "notes_on_the_results": {"notes": ["Part of U 6d lies far down, among the s bands, which pull its lower mark down to −11.9 eV, and can pull its centre too, which comes out at −4.37 eV, so neither is given as a value.", "The remaining notes are on the crystal's structure and ground state.", "The ground state's band edges weren't searched for again with spin–orbit coupling, so its gap with that may be too wide."]}, "run_times": {"this_property": ["Our DFT code, r²SCAN single point with density of states, 2 runs (36 atoms, 36 k-points, 245-point k-mesh for the density of states, spin-polarised): 7.2 to 12 min each on 16 vCPUs (Intel Xeon).", "Of these, the runs added for the analysis of the shells (methods run: r²SCAN) used 3.3 vCPU-hours.", "Of these, the runs added for the analysis of the band edges (methods run: r²SCAN) used 1.9 vCPU-hours.", "A calculation may also rest on runs that weren't added for it."]}}